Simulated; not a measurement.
{"fragment": "N2", "formula": "N2", "covered_by": "(MeCp)*, 3 in the cell, or 1.9 a nm²", "abbreviations": {"MeCp": "methylcyclopentadienyl, C6H7"}, "face": "Ir(111)", "about": "Part of a network of reactions for the thermal atomic layer deposition of Ir on itself. The slab was cut from the crystal at rev-vdW-DF2's lattice (a = 3.859 Å), and is 11.1 Å thick, with its lowest 67% of atoms held. In rev-vdW-DF2's tests of this slab with Cl, CO and an adatom, a finer k-mesh than the energies' moved an energy of adsorption by up to 0.02 eV (1.0%), a wider cell (where the site was the same) by 0.05 eV (2.3%), and more held layers by 0.06 eV (2.9%), where the percentages are of those energies' mean size.", "method": "Plane-wave PAW DFT in our DFT code. rev-vdW-DF2 made the structures and vibrations, from starts that learned potentials proposed, and r²SCAN+rVV10, optB88-vdW and RPBE are single points on those structures. optB88-vdW is close kin to rev-vdW-DF2, so their agreement shows little. RPBE has no dispersion, so it binds large fragments too weakly, to the slab and to each other. A star marks what is adsorbed. Energies are electronic, with no zero-point energy unless they say so. PET-MAD ran with D3 dispersion. The slab is Ir150, with its lowest 100 atoms held, in a cell of 1.61 nm² by 27.5 Å, with a dipole correction. Its k-mesh is 2×2 shifted for structures and 3×3 shifted for energies, which are extrapolated from a Gaussian smearing of 0.2 eV. Each energy had a search for lower electronic states. rev-vdW-DF2's also tested for a magnet, and the other methods have spin only where it found one. In a bond or a structure the slab's atoms are marked (s) and the layer's (l), and z is from the slab's highest atom under the layer alone. Atoms count as bonded within 1.22 times the sum of their covalent radii plus 0.1 Å, and hollows of different stacking aren't told apart. Wavenumbers are with the slab held still, so by the reduced mass the stretch of a bond to one of its atoms is too low, by up to about half where that atom is much the lighter. The layer is held still too, so the stretch of a heavy atom's bond to one of its light atoms can be several times too low. The layer's copies are spectators, and whatever the equation names is added to them. Every structure has that same count, which stay whole on the slab but are arranged anew, and its energy is taken against the layer alone, as its own search arranged it, which needn't be the lowest way. What is added can squeeze the spectators into the rest of a small cell, which can cost more than on a wide face at this coverage. Only a metal atom that is added, bare or in a complex, may bond to spectators, and not if one of its ligands is their like. Any other bond to one counts as another species, and so as another step. Whether such a layer would form, or last at a process's temperature, isn't tested here.", "the_layer_alone_in_rev-vdW-DF2": {"copies_by_their_bonds": {"C to 1 Ir (×5)": 3}}, "known_errors": ["Against 9 binding energies of H, O and small molecules on Ru, Rh and Ir, derived from measurements, the mean absolute error was 0.33 eV (29% of the mean size) in rev-vdW-DF2, 0.49 (43%) in r²SCAN+rVV10, 0.33 (29%) in optB88-vdW and 0.29 (25%) in RPBE. In rev-vdW-DF2, all of them were too strong. RPBE's error is mostly that of NH₃ and two alkanes, which it binds too weakly or not at all. In rev-vdW-DF2, 7 differences between them of over 0.2 eV (0.61 on average) were 25% off, and 100% had the right sign. So rev-vdW-DF2 missed our pass mark (0.2 eV and 25%, with differences under 50% off and 85% right in sign). Trends between faces are barely tested. No measured case had a halogen, a precursor or a large ligand, or was on Mo or a compound.", "That check is of clean faces. Among spectators only two values were checked, water's binding among O on Ru and CO's barrier to burning among O on Rh (with 0.44 of a layer, against the measured 0.5), and the mean absolute error was 0.18 eV (20% of the mean size) in rev-vdW-DF2, 0.33 (37%) in r²SCAN+rVV10, 0.18 (21%) in optB88-vdW and 0.27 (30%) in RPBE. These are too few for a pass.", "A lower arrangement may exist. A fragment that is no step's reactant has seldom had such a start.", "Of 161 random states and tops on covered faces, a search twice as long from another seed found one lower by over 0.1 eV for 29 (18%), by 1.12 eV at most, and only a higher one for 25. It found one for 1 of the 2 that had none.", "In 14 random cases with no spin in the narrower cells, VASP's r²SCAN+rVV10 gave the saddles' heights over their two ends within 0.008 eV of this program's on average (1.0% of their mean size), and 0.04 eV at worst."], "search": "The learned potential PET-MAD relaxed 73 starts, and then 32 changes to the lowest. Another learned potential relaxed the lowest again. DFT relaxed 4 of the proposed structures.", "reaction": "N2(g) → N2*", "its_energy_eV": {"covered": {"rev-vdW-DF2": -0.57, "r²SCAN+rVV10": -0.7, "optB88-vdW": -0.57, "RPBE": -0.05, "range": "0.65 eV, 138% of their mean size (0.13 eV without RPBE)", "signs": "agree"}, "clean": {"rev-vdW-DF2": -0.62, "r²SCAN+rVV10": -0.77, "optB88-vdW": -0.6, "RPBE": -0.18}}, "rise_from_the_clean_face_eV": {"rev-vdW-DF2": 0.06, "r²SCAN+rVV10": 0.07, "optB88-vdW": 0.03, "RPBE": 0.13, "range": "0.10 eV, of values near zero (0.04 eV without RPBE)", "signs": "too near zero to tell"}, "in_rev-vdW-DF2": {"bonded": "N to 1 Ir", "bonded_on_the_clean_face": "N to 1 Ir", "bonds_to_the_slab_Å": {"N2–Ir(s)": [1.9]}, "own_bonds_Å": {"N1–N2": 1.13}, "bader_charge_e": -0.27, "bader_charges_e": {"N1": -0.01, "N2": -0.27}, "work_function_eV": {"the_layer_alone": 4.01, "with_it": 4.07}, "wavenumbers_cm-1": "78 95 396 401 409 2093", "to_the_nearest_spectators_Å": ["N1–H(l) 2.66", "N1–H(l) 3.27", "N1–H(l) 3.94"], "structure_Å": "N1 0.00 0.00 3.02; N2 -0.01 -0.04 1.89; Ir(s) -0.01 -0.11 -0.01; H(l) 1.42 -2.21 2.57; H(l) -0.65 3.19 2.78; H(l) 3.94 0.01 2.78"}, "notes": ["Some of the clean face's values are from a cell of another width."], "run_times": ["a search for a fragment's layers with the learned potential PET-MAD (241 atoms): 2,875 s on 16 vCPUs (AMD EPYC).", "anneals by molecular dynamics, and relaxations with a learned potential, and not DFT (189 atoms): 151 s on one shared H100.", "relaxations with a learned potential, and not DFT, 2 runs (189 to 191 atoms): 2 s each on one shared H100.", "rev-vdW-DF2 relaxation of a slab in our DFT code, 9 runs (189 to 191 atoms): 211 to 731 s each on 16 vCPUs (AMD EPYC, Intel Xeon).", "a run of our DFT code that needed more memory, 3 runs (189 to 191 atoms): 253 to 781 s each on 16 vCPUs (AMD EPYC, Intel Xeon).", "rev-vdW-DF2 single point on a slab in our DFT code, with a search for lower electronic states, 3 runs (189 to 191 atoms): 839 to 1,655 s each on 32 vCPUs (AMD EPYC, Intel Xeon).", "a search for a fragment's poses with the learned potential PET-MAD (152 atoms): 238 s on 16 vCPUs (Intel Xeon).", "a search for a fragment's poses among spectators with the learned potential PET-MAD (191 atoms): 636 s on 16 vCPUs (AMD EPYC).", "r²SCAN+rVV10 single point on a slab in our DFT code, with a search for lower electronic states, 2 runs (189 to 191 atoms): 792 to 1,541 s each on 16 vCPUs (AMD EPYC, Intel Xeon).", "optB88-vdW single point on a slab in our DFT code, with a search for lower electronic states, 2 runs (189 to 191 atoms): 238 to 406 s each on 16 vCPUs (AMD EPYC, Intel Xeon).", "RPBE single point on a slab in our DFT code, with a search for lower electronic states, 2 runs (189 to 191 atoms): 256 to 771 s each on 16 vCPUs (AMD EPYC, Intel Xeon).", "rev-vdW-DF2 single point on a slab in our DFT code, with a search for lower electronic states (189 atoms): 169 s on 16 vCPUs (AMD EPYC).", "rev-vdW-DF2 force constants of an adsorbate by finite differences in our DFT code (191 atoms): 712 s on 16 vCPUs (AMD EPYC)."]}